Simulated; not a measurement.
{"series": "Selective deposition: a molecule's loss from a layer of aniline on bare cubic TaN(100), distorted, by each co-reactant", "what_changes": "the co-reactant", "about": "These values are gathered from the members' own records, and the series may have further members that aren't given here. A pair of members is compared in the methods that have both. The methods disagree on it if two put it in opposite orders, each by more than any stated margin, and it's otherwise too close to tell if one is within that margin. Signs are counted likewise. A percentage is null where the mean size is within the margin. Agreement between methods doesn't show that they're right.", "quantities": [{"quantity": "the energy of the fastest reaction's top, from the reactants, in eV", "methods_and_checks": ["Each member is the first loss from one small, full layer, of a molecule from its better-held half (or of the nearest pairs, for a disulfide). A molecule's going back as it came is left out of the losses by heat. Which sorts were searched depends on what lies near those molecules, such as a proton of the face's, so a difference between members may be their packings' doing. A lower path, or another reaction altogether, may exist. Plane-wave PAW DFT on slabs in the DFT code. Learned potentials proposed the structures, r²SCAN+rVV10 converged them, and any other method is a single point on those. Energies have no zero-point terms. The fastest of the searched reactions is taken for each member, by transition-state theory at 250 °C and 10 Pa, so its sort can change along the series. No rate can exceed the gas's collisions with a site. A star marks what is bound to the surface, and an amorphous face is one small patch, whose sites may not be typical. A product can fall back until its by-product leaves, or until a further step uses it up, which is assumed to take a second. An H atom that splits off an arriving molecule on a metal is assumed not to return. This method's transition states missed our check against measurements: r²SCAN+rVV10 put 18 of 19, mostly of small molecules on silicon and metals, lower against the gas than experiments do, and was off by 0.38 eV on average (76% of their mean size, or 3.7 decades in a rate at 250 °C), and rev-vdW-DF2 by 0.30 eV (59%). A second check judged r²SCAN+rVV10's mean errors by pass marks that we fixed beforehand. Its measurements are mostly of small molecules, and its desorptions mostly of weakly bound ones, near 200 K. The 55 free-energy barriers to desorption from metals were 22% off, mostly too high, which passes, but is no better than guessing one value for all (rev-vdW-DF2 was 30% off, mostly too low, and misses). Without Au and Ag r²SCAN+rVV10's error is 32%, which would miss. The 31 on bare oxides and graphite were 18% off, which passes (rev-vdW-DF2 was 29% off, and misses). The 20 prefactors of desorption were 1.5 decades off, mostly too high, which only just passes, but is no better than guessing one value for all. The 16 free-energy barriers to a first reaction on metals were 26% off, mostly too low, which misses (rev-vdW-DF2 was 26% off, mostly too low, and misses). The 14 free-energy barriers to a layer's decomposition on metals were 51% off, mostly too high, which misses, and is no better than guessing one value for all (rev-vdW-DF2 was 50% off, and misses). The worst was four times too high, in a perfect layer that left its fragments no free site, and 3 more layers gave no value. The 10 chances that a precursor reacts at a collision were 4.2 decades off, too high in 8, which misses, and is no better than guessing one value for all (rev-vdW-DF2 was 4.0 decades off, too high in 8, and misses). About half of those references are our estimates from the dose that saturates a face, whereas the calculation is for its best site. The 12 chances that H₂ or CH₄ reacts at a collision with a metal were 1.6 decades off, too high in 12, which passes (rev-vdW-DF2 was 1.0 decades off, too high in 10, and passes). The 43 full layers' densities were 27% off, which misses. On metals the outcome was right for 42 of 43 molecules that react on heating, and 18 of 27 that leave whole, which misses. Another 5 of its slowest cases hadn't ended. No rate was checked for a precursor of Mo, Ru or Hf, on a native oxide, or for any precursor on a layer. These are calculated steps on ideal slabs, and no forecast of whether or where a film grows, even where the methods agree. A rule that we built on such steps called 22 of 50 published cases of selective deposition rightly (44%), where always saying “no selectivity” gets 25. Our TaN(100) has only three planes, which may be too few. "], "members": [{"member": "H₂ [hydrogen]", "note": "C₆H₆N* + H₂ → aniline + H*. In r²SCAN+rVV10 its products lie 1.03 eV above that top, which can matter more to its rate. ", "r²SCAN+rVV10": 0.45, "rev-vdW-DF2": 0.39, "optB88-vdW": 0.48}, {"member": "H₂O [water]", "note": "C₆H₆N* + H₂O → aniline + OH*. In r²SCAN+rVV10 its products lie 1.22 eV above that top, which can matter more to its rate.", "r²SCAN+rVV10": -0.75, "rev-vdW-DF2": -0.64, "optB88-vdW": -0.64}, {"member": "NH₃ [ammonia]", "note": "C₆H₆N* + NH₃ → aniline + NH₂*. In r²SCAN+rVV10 its products lie 1.30 eV above that top, which can matter more to its rate. ", "r²SCAN+rVV10": -0.12, "rev-vdW-DF2": -0.04, "optB88-vdW": -0.04}], "agreement": {"margin": 0.03, "all methods": {"on_each_member's_sign": {"agree": 3, "disagree": 0}, "on_each_pair's_order": {"agree": 3, "disagree": 0}}, "rev-vdW-DF2 against r²SCAN+rVV10": {"on_each_member's_sign": {"agree": 3, "disagree": 0}, "on_each_pair's_order": {"agree": 3, "disagree": 0}, "mean_difference": 0.0433, "mean_absolute_difference_as_percent_of_the_mean_size": 18.9, "mean_absolute_difference_in_changes_between_members_as_percent_of_their_mean_size": 14.2}, "optB88-vdW against r²SCAN+rVV10": {"on_each_member's_sign": {"agree": 3, "disagree": 0}, "on_each_pair's_order": {"agree": 3, "disagree": 0}, "mean_difference": 0.0733, "mean_absolute_difference_as_percent_of_the_mean_size": 16.7, "mean_absolute_difference_in_changes_between_members_as_percent_of_their_mean_size": 6.7}}}, {"quantity": "the fastest reaction's barrier from the bound molecule, in eV", "methods_and_checks": ["Each member is the first loss from one small, full layer, of a molecule from its better-held half (or of the nearest pairs, for a disulfide). A molecule's going back as it came is left out of the losses by heat. Which sorts were searched depends on what lies near those molecules, such as a proton of the face's, so a difference between members may be their packings' doing. A lower path, or another reaction altogether, may exist. Plane-wave PAW DFT on slabs in the DFT code. Learned potentials proposed the structures, r²SCAN+rVV10 converged them, and any other method is a single point on those. Energies have no zero-point terms. The fastest of the searched reactions is taken for each member, by transition-state theory at 250 °C and 10 Pa, so its sort can change along the series. No rate can exceed the gas's collisions with a site. A star marks what is bound to the surface, and an amorphous face is one small patch, whose sites may not be typical. A product can fall back until its by-product leaves, or until a further step uses it up, which is assumed to take a second. An H atom that splits off an arriving molecule on a metal is assumed not to return. This method's transition states missed our check against measurements: r²SCAN+rVV10 put 18 of 19, mostly of small molecules on silicon and metals, lower against the gas than experiments do, and was off by 0.38 eV on average (76% of their mean size, or 3.7 decades in a rate at 250 °C), and rev-vdW-DF2 by 0.30 eV (59%). A second check judged r²SCAN+rVV10's mean errors by pass marks that we fixed beforehand. Its measurements are mostly of small molecules, and its desorptions mostly of weakly bound ones, near 200 K. The 55 free-energy barriers to desorption from metals were 22% off, mostly too high, which passes, but is no better than guessing one value for all (rev-vdW-DF2 was 30% off, mostly too low, and misses). Without Au and Ag r²SCAN+rVV10's error is 32%, which would miss. The 31 on bare oxides and graphite were 18% off, which passes (rev-vdW-DF2 was 29% off, and misses). The 20 prefactors of desorption were 1.5 decades off, mostly too high, which only just passes, but is no better than guessing one value for all. The 16 free-energy barriers to a first reaction on metals were 26% off, mostly too low, which misses (rev-vdW-DF2 was 26% off, mostly too low, and misses). The 14 free-energy barriers to a layer's decomposition on metals were 51% off, mostly too high, which misses, and is no better than guessing one value for all (rev-vdW-DF2 was 50% off, and misses). The worst was four times too high, in a perfect layer that left its fragments no free site, and 3 more layers gave no value. The 10 chances that a precursor reacts at a collision were 4.2 decades off, too high in 8, which misses, and is no better than guessing one value for all (rev-vdW-DF2 was 4.0 decades off, too high in 8, and misses). About half of those references are our estimates from the dose that saturates a face, whereas the calculation is for its best site. The 12 chances that H₂ or CH₄ reacts at a collision with a metal were 1.6 decades off, too high in 12, which passes (rev-vdW-DF2 was 1.0 decades off, too high in 10, and passes). The 43 full layers' densities were 27% off, which misses. On metals the outcome was right for 42 of 43 molecules that react on heating, and 18 of 27 that leave whole, which misses. Another 5 of its slowest cases hadn't ended. No rate was checked for a precursor of Mo, Ru or Hf, on a native oxide, or for any precursor on a layer. These are calculated steps on ideal slabs, and no forecast of whether or where a film grows, even where the methods agree. A rule that we built on such steps called 22 of 50 published cases of selective deposition rightly (44%), where always saying “no selectivity” gets 25. Our TaN(100) has only three planes, which may be too few. "], "members": [{"member": "H₂ [hydrogen]", "note": "C₆H₆N* + H₂ → aniline + H*. In r²SCAN+rVV10 its products lie 1.03 eV above that top, which can matter more to its rate. ", "r²SCAN+rVV10": 0.74, "rev-vdW-DF2": 0.61, "optB88-vdW": 0.7}, {"member": "H₂O [water]", "note": "C₆H₆N* + H₂O → aniline + OH*. In r²SCAN+rVV10 its products lie 1.22 eV above that top, which can matter more to its rate.", "r²SCAN+rVV10": 0.49, "rev-vdW-DF2": 0.46, "optB88-vdW": 0.48}, {"member": "NH₃ [ammonia]", "note": "C₆H₆N* + NH₃ → aniline + NH₂*. In r²SCAN+rVV10 its products lie 1.30 eV above that top, which can matter more to its rate. ", "r²SCAN+rVV10": 1.2, "rev-vdW-DF2": 1.15, "optB88-vdW": 1.18}], "agreement": {"margin": 0.03, "all methods": {"on_each_member's_sign": {"agree": 3, "disagree": 0}, "on_each_pair's_order": {"agree": 3, "disagree": 0}}, "rev-vdW-DF2 against r²SCAN+rVV10": {"on_each_member's_sign": {"agree": 3, "disagree": 0}, "on_each_pair's_order": {"agree": 3, "disagree": 0}, "mean_difference": -0.07, "mean_absolute_difference_as_percent_of_the_mean_size": 8.6, "mean_absolute_difference_in_changes_between_members_as_percent_of_their_mean_size": 14.1}, "optB88-vdW against r²SCAN+rVV10": {"on_each_member's_sign": {"agree": 3, "disagree": 0}, "on_each_pair's_order": {"agree": 3, "disagree": 0}, "mean_difference": -0.0233, "mean_absolute_difference_as_percent_of_the_mean_size": 2.9, "mean_absolute_difference_in_changes_between_members_as_percent_of_their_mean_size": 4.2}}}, {"quantity": "the fastest reaction's effective free-energy barrier G at 250 °C and 10 Pa, in eV, such that its rate for a site is (kT/h) exp(−G/kT)", "methods_and_checks": ["Each member is the first loss from one small, full layer, of a molecule from its better-held half (or of the nearest pairs, for a disulfide). A molecule's going back as it came is left out of the losses by heat. Which sorts were searched depends on what lies near those molecules, such as a proton of the face's, so a difference between members may be their packings' doing. A lower path, or another reaction altogether, may exist. Plane-wave PAW DFT on slabs in the DFT code. Learned potentials proposed the structures, r²SCAN+rVV10 converged them, and any other method is a single point on those. Energies have no zero-point terms. The fastest of the searched reactions is taken for each member, by transition-state theory at 250 °C and 10 Pa, so its sort can change along the series. No rate can exceed the gas's collisions with a site. A star marks what is bound to the surface, and an amorphous face is one small patch, whose sites may not be typical. A product can fall back until its by-product leaves, or until a further step uses it up, which is assumed to take a second. An H atom that splits off an arriving molecule on a metal is assumed not to return. This method's transition states missed our check against measurements: r²SCAN+rVV10 put 18 of 19, mostly of small molecules on silicon and metals, lower against the gas than experiments do, and was off by 0.38 eV on average (76% of their mean size, or 3.7 decades in a rate at 250 °C), and rev-vdW-DF2 by 0.30 eV (59%). A second check judged r²SCAN+rVV10's mean errors by pass marks that we fixed beforehand. Its measurements are mostly of small molecules, and its desorptions mostly of weakly bound ones, near 200 K. The 55 free-energy barriers to desorption from metals were 22% off, mostly too high, which passes, but is no better than guessing one value for all (rev-vdW-DF2 was 30% off, mostly too low, and misses). Without Au and Ag r²SCAN+rVV10's error is 32%, which would miss. The 31 on bare oxides and graphite were 18% off, which passes (rev-vdW-DF2 was 29% off, and misses). The 20 prefactors of desorption were 1.5 decades off, mostly too high, which only just passes, but is no better than guessing one value for all. The 16 free-energy barriers to a first reaction on metals were 26% off, mostly too low, which misses (rev-vdW-DF2 was 26% off, mostly too low, and misses). The 14 free-energy barriers to a layer's decomposition on metals were 51% off, mostly too high, which misses, and is no better than guessing one value for all (rev-vdW-DF2 was 50% off, and misses). The worst was four times too high, in a perfect layer that left its fragments no free site, and 3 more layers gave no value. The 10 chances that a precursor reacts at a collision were 4.2 decades off, too high in 8, which misses, and is no better than guessing one value for all (rev-vdW-DF2 was 4.0 decades off, too high in 8, and misses). About half of those references are our estimates from the dose that saturates a face, whereas the calculation is for its best site. The 12 chances that H₂ or CH₄ reacts at a collision with a metal were 1.6 decades off, too high in 12, which passes (rev-vdW-DF2 was 1.0 decades off, too high in 10, and passes). The 43 full layers' densities were 27% off, which misses. On metals the outcome was right for 42 of 43 molecules that react on heating, and 18 of 27 that leave whole, which misses. Another 5 of its slowest cases hadn't ended. No rate was checked for a precursor of Mo, Ru or Hf, on a native oxide, or for any precursor on a layer. These are calculated steps on ideal slabs, and no forecast of whether or where a film grows, even where the methods agree. A rule that we built on such steps called 22 of 50 published cases of selective deposition rightly (44%), where always saying “no selectivity” gets 25. Our TaN(100) has only three planes, which may be too few. "], "members": [{"member": "H₂ [hydrogen]", "note": "C₆H₆N* + H₂ → aniline + H*. In r²SCAN+rVV10 its products lie 1.03 eV above that top, which can matter more to its rate. In r²SCAN+rVV10 that rate is 10^-6.3 s⁻¹. ", "r²SCAN+rVV10": 2.0, "rev-vdW-DF2": 1.78, "optB88-vdW": 1.99}, {"member": "H₂O [water]", "note": "C₆H₆N* + H₂O → aniline + OH*. In r²SCAN+rVV10 its products lie 1.22 eV above that top, which can matter more to its rate. In r²SCAN+rVV10 that rate is 10^3.1 s⁻¹.", "r²SCAN+rVV10": 1.04, "rev-vdW-DF2": 0.93, "optB88-vdW": 1.02}, {"member": "NH₃ [ammonia]", "note": "C₆H₆N* + NH₃ → aniline + NH₂*. In r²SCAN+rVV10 its products lie 1.30 eV above that top, which can matter more to its rate. In r²SCAN+rVV10 that rate is 10^-4.1 s⁻¹. ", "r²SCAN+rVV10": 1.78, "rev-vdW-DF2": 1.56, "optB88-vdW": 1.68}], "agreement": {"margin": 0.05, "all methods": {"on_each_member's_sign": {"agree": 3, "disagree": 0}, "on_each_pair's_order": {"agree": 3, "disagree": 0}}, "rev-vdW-DF2 against r²SCAN+rVV10": {"on_each_member's_sign": {"agree": 3, "disagree": 0}, "on_each_pair's_order": {"agree": 3, "disagree": 0}, "mean_difference": -0.183, "mean_absolute_difference_as_percent_of_the_mean_size": 11.4, "mean_absolute_difference_in_changes_between_members_as_percent_of_their_mean_size": 11.5}, "optB88-vdW against r²SCAN+rVV10": {"on_each_member's_sign": {"agree": 3, "disagree": 0}, "on_each_pair's_order": {"agree": 3, "disagree": 0}, "mean_difference": -0.0433, "mean_absolute_difference_as_percent_of_the_mean_size": 2.7, "mean_absolute_difference_in_changes_between_members_as_percent_of_their_mean_size": 9.4}}}]}